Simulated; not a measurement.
{"formula": "Ca2SnO4", "space_group": "Pbam", "property": "shifts of the vibrations at Γ with pressure", "method": {"name": "harmonic modes at Γ, from force constants by perturbation theory in r²SCAN, in cells with 2% less and more volume, with the shape and atoms relaxed", "program": "The DFT code, with our own scripts for the modes and their slopes", "known_error": "In our tests on 14 insulators without moments, half of 62 measured slopes, all under 10 cm⁻¹ per GPa, were met within 0.4, and nine in ten within 1.1."}, "notes": ["A Grüneisen parameter is −d ln ν/d ln V, and a slope is that times the frequency over the bulk modulus, both at zero pressure and 0 K.", "In our tests, two codes' Grüneisen parameters differed by up to 0.15 for lines above 170 cm⁻¹, and mostly by up to 0.4 for those from 90 to 150, and none under 90 was compared. For a line near 90 cm⁻¹ that pressure softens fast, they were −5.9 and −4.4.", "Polar modes are taken at their transverse frequencies.", "The values leave out spin–orbit coupling.", "The remaining notes are on the crystal's structure and ground state.", "The gap in r²SCAN is typically 20 to 30% too narrow, by our tests."], "values": {"highest_mode_slope_cm-1_per_GPa": 4.1, "highest_mode_gruneisen_parameter": 0.87, "least_gruneisen_parameter_of_modes_from_50_cm-1": 0.3, "modes": [{"frequency_cm-1": 139, "symmetry": "B2g", "allowed_in": "Raman", "gruneisen_parameter": 0.3, "slope_cm-1_per_GPa": 0.3, "kinetic_energy_and_motion": "Ca 83%, O 17%"}, {"frequency_cm-1": 142, "symmetry": "Ag", "allowed_in": "Raman", "gruneisen_parameter": 3.2, "slope_cm-1_per_GPa": 3.4, "kinetic_energy_and_motion": "Ca 63%, O 37%"}, {"frequency_cm-1": 212, "symmetry": "Ag", "allowed_in": "Raman", "gruneisen_parameter": 2.89, "slope_cm-1_per_GPa": 4.7, "kinetic_energy_and_motion": "Ca 79%, O 21%"}, {"frequency_cm-1": 279, "symmetry": "Ag", "allowed_in": "Raman", "gruneisen_parameter": 1.59, "slope_cm-1_per_GPa": 3.4, "kinetic_energy_and_motion": "O 52%, Ca 48%"}, {"frequency_cm-1": 391, "symmetry": "Ag", "allowed_in": "Raman", "gruneisen_parameter": 1.39, "slope_cm-1_per_GPa": 4.1, "kinetic_energy_and_motion": "O 91%"}, {"frequency_cm-1": 471, "symmetry": "Ag", "allowed_in": "Raman", "gruneisen_parameter": 1.08, "slope_cm-1_per_GPa": 3.9, "kinetic_energy_and_motion": "O 100%; stretches Sn–O"}, {"frequency_cm-1": 478, "symmetry": "B1g", "allowed_in": "Raman", "gruneisen_parameter": 1.19, "slope_cm-1_per_GPa": 4.3, "kinetic_energy_and_motion": "O 98%"}, {"frequency_cm-1": 542, "symmetry": "B1g", "allowed_in": "Raman", "gruneisen_parameter": 1.05, "slope_cm-1_per_GPa": 4.3, "kinetic_energy_and_motion": "O 98%; stretches Sn–O"}, {"frequency_cm-1": 599, "symmetry": "Ag", "allowed_in": "Raman", "gruneisen_parameter": 0.99, "slope_cm-1_per_GPa": 4.5, "kinetic_energy_and_motion": "O 100%; stretches Sn–O"}, {"frequency_cm-1": 623, "symmetry": "B1g", "allowed_in": "Raman", "gruneisen_parameter": 0.87, "slope_cm-1_per_GPa": 4.1, "kinetic_energy_and_motion": "O 94%; stretches Sn–O"}], "other_modes_as_cm-1_and_gruneisen_parameter": [[107, 0.9], [114, 1.2], [147, 1.2], [162, 0.7], [168, 2.3], [188, 2.36], [191, 2.34], [220, 2.62], [229, 1.54], [249, 1.74], [276, 2.25], [307, 1.29], [329, 1.65], [336, 1.64], [336, 1.3], [337, 1.92], [345, 1.99], [363, 1.64], [373, 1.6], [376, 1.09], [383, 1.07], [388, 1.9], [406, 1.36], [418, 1.53]], "bulk_modulus_GPa": 132, "percent_change_of_axes_for_1_percent_of_volume": {"a": 0.29, "b": 0.43, "c": 0.28}}, "measured": ["Measured: bulk modulus 125 GPa (orthorhombic Pb2PtO4-type, 300 K, high-pressure synchrotron powder XRD)."], "structure": {"cell": {"a": 5.745, "b": 9.714, "c": 3.266}, "sites": [["Ca", "4g", 0.0703, 0.3183, 0], ["Sn", "2b", 0, 0, 0.5], ["O", "4g", 0.2274, 0.0484, 0], ["O", "4h", 0.1356, 0.8072, 0.5]], "relaxed_in": "r²SCAN", "starting_structure": "a measured one from the Crystallography Open Database"}, "ground_state": {"method": "r²SCAN", "program": "dft", "energy_above_hull_meV_per_atom": 0, "magnetic_order": "none"}, "notes_on_the_results": {"notes": ["5 more frequencies, from 423 to 614 cm⁻¹, aren't listed.", "A separate calculation of its harmonic spectrum, by frozen waves, found no imaginary mode at its own wavevectors."]}, "run_times": {"this_property": ["r²SCAN relaxation in a fixed cell, 6 runs (14 atoms, 210 k-points): from 5 s (1 step) to 23 s (5 steps) on 16 vCPUs (AMD EPYC), summing to 66 s.", "r²SCAN DFPT Γ-point phonons with their ground state, 3 runs (14 atoms, 60 k-points): 60 s to 2.5 min each on 16 vCPUs, summing to 5.2 min.", "Together these used 1.7 vCPU-hours."]}}